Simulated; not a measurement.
{"what": "The passage of one Sr atom through graphene with a trivacancy.", "series": ["Metals through graphene with a trivacancy (the metal changes)", "Sr through openings in graphene (the opening changes)"], "method": "Plane-wave PAW DFT in our DFT code, with a smooth cutoff about 390 eV, Gaussian smearing of 0.05 eV, a dipole correction and a search for lower electronic states at each minimum and top. Structures, and every value that names no other method, are from r²SCAN+rVV10 on a shifted 2×2 k-mesh, at its own lattice constant. The values of HSE06+rVV10, rev-vdW-DF2, RPBE are single points at those structures, and not their own minima or saddles. HSE06's rVV10 has our DFT code's own fitted damping. RPBE has no dispersion. Each value under energies includes the change that r²SCAN+rVV10 gave on a shifted 4×4 k-mesh. The periodic cell is neutral, with one guest, and the sheet free-standing, with no substrate, metal film or field. Energies are static, with no zero-point or thermal terms, and with collinear spin and no spin–orbit coupling.", "search": "The learned potential PET-MAD-S 1.6 proposed the structures: it dropped the atom on up to ten spots of each face (or of one, where they're alike) and put it at 16 random places in the sheet, all within 2.9 Å of the defect's middle, and relaxed 3 ways through, of which 1 had its minima relaxed in DFT. The minima and tops given here were then relaxed in r²SCAN+rVV10, with every atom free and the cell fixed, the tops by a climbing elastic band. The atom was also dropped into the widest channel in r²SCAN+rVV10 itself. The path is the lowest over all those hops, which may be joined through copies by symmetry. Hops that looked far lower than the highest weren't climbed. No path was tried on which the atom stays behind in place of one of the sheet's, so a lower route may exist.", "lab_check": "The barriers are unchecked, as we found no measured one for a metal's passage through a known opening. Against related measurements, mostly on supported sheets or bulk crystals, r²SCAN+rVV10 missed two of our marks. Taking a top under the free atom's energy plus 0.3 eV as passable, it gave 4 of 5 reported outcomes (3 of them inferred with DFT's help), but not the only one that was blocked, Au at bilayer silica. For K on graphene it gave a binding 46% (0.46 eV) stronger, and a height just over 7% lower, than those on graphite, against marks of 25% and 7%. It met our marks on 6 bond lengths in graphene's holes (1.2% off on average; 4 are EXAFS fits of N-doped carbon powders) and on adatoms' sites and magnetism (5 of 6 right, but not Co's site).", "known_errors": "The search can miss a lower path or minimum. A second one, with other random starts and twice the effort, moved 5 of 58 random cases' barriers by over 0.1 eV: one down by 0.4 eV (53%), and four up by 8 to 14%. Another learned potential led DFT to a barrier over 0.1 eV lower in 2 of 27 (by 4 to 5%), and to such a deeper minimum in 1 of 28 (by 7% of its binding). Cells about twice as large moved 10 barriers by 0.05 eV on average (1.5% of their mean, but 45% of the smallest), and their binding energies by up to 7%, though the cases that depend most on the k-mesh weren't among them. In 4 cases VASP, on the same structures, differed by up to 0.02 eV in the barrier (at most 8%) and up to 0.13 eV in the binding energy (29% of that one).", "definitions": "A minimum counts if the guest has pulled none of the sheet's atoms from its place and lies within 3.7 Å of the defect's axis, or else only where no other was found. A landing is the lowest such one that an atom dropped from that side relaxed into, which can lie within the sheet, or at which the proposed paths stopped at over 0.5 Å from the middle on that side, if the way from there has the same top. A barrier is the path's top over that landing, so it leaves out the energy to get away again afterwards. The binding energy is the free atom's and the empty sheet's, less that of the deepest minimum that counts, which needn't lie on the path. A height is over the sheet's middle plane, as that lies about the atom. The solid metal is fcc Sr.", "doubts": ["Some of these results are doubtful; see the notes after them."], "empty_sheet": {"cell": "C69", "unstrained_lattice_constant_A": 2.455, "faces_are_alike": true, "widest_straight_channel_radius_to_the_nuclei_A": 1.91, "buckling_A": 0.0, "cell_moment_muB": {"r²SCAN+rVV10": 1.0, "HSE06+rVV10": 1.0, "rev-vdW-DF2": 1.0, "RPBE": 1.0}, "about_the_moments": "On the finer k-mesh r²SCAN+rVV10 gives the cell 0.5 μB, so these moments, and the splitting of any levels, come partly from the coarser one.", "work_function_of_the_upper_face_eV": 4.8, "about": "This is the lowest form that was found from starts near the plain cut. One whose atoms have hopped to other sites could be lower.", "largest_move_as_the_opening_relaxed_A": 0.47}, "free_atom_moment_muB": {"r²SCAN+rVV10": 0.0, "HSE06+rVV10": 0.0, "rev-vdW-DF2": 0.0, "RPBE": 0.0}, "outcome": "In r²SCAN+rVV10 the cell's moment is 0 μB at the upper landing and 2 at the top, so the barrier assumes that the spin changes freely on the way. In r²SCAN+rVV10 the opening holds the atom 3.4 eV more tightly than the perfect sheet does, so getting away costs more than passing.", "energies": {"barrier_from_above_eV": {"r²SCAN+rVV10": 2.76, "HSE06+rVV10": 3.1, "rev-vdW-DF2": 3.0, "RPBE": 3.3}, "binding_energy_eV": {"r²SCAN+rVV10": 4.64, "HSE06+rVV10": 4.57, "rev-vdW-DF2": 4.23, "RPBE": 3.6}, "top_over_the_free_atom_eV": {"r²SCAN+rVV10": -1.87, "HSE06+rVV10": -1.46, "rev-vdW-DF2": -1.23, "RPBE": -0.3}, "deepest_minimum_over_the_solid_metal_eV": {"r²SCAN+rVV10": -2.66}, "top_over_the_solid_metal_eV": {"r²SCAN+rVV10": 0.11}, "deepest_minimum_over_an_adatom_on_the_perfect_sheet_eV": {"r²SCAN+rVV10": -3.38, "HSE06+rVV10": -3.55, "rev-vdW-DF2": -3.3, "RPBE": -3.24}, "top_over_an_adatom_on_the_perfect_sheet_eV": {"r²SCAN+rVV10": -0.62, "HSE06+rVV10": -0.45, "rev-vdW-DF2": -0.29, "RPBE": 0.06}}, "agreement": {"barrier_from_above": "The 4 functionals span 0.54 eV (20% of r²SCAN+rVV10's value), and agree on the sign.", "binding_energy": "The 4 functionals span 1.04 eV (22% of r²SCAN+rVV10's value), and agree on the sign.", "top_over_the_free_atom": "The 4 functionals span 1.57 eV (84% of r²SCAN+rVV10's value), and agree on the sign."}, "rates": {"about": "log₁₀ of the passages a second of an atom at the upper landing, by Arrhenius's law with an assumed, and not calculated, attempt frequency of 10¹³ per second. It leaves out getting away on the far side, and the atom's leaving by easier ways.", "at_100_C": {"r²SCAN+rVV10": -24.3, "HSE06+rVV10": -28.9, "rev-vdW-DF2": -27.5, "RPBE": -31.6, "spread_in_decades": 7.3}, "at_400_C": {"r²SCAN+rVV10": -7.7, "HSE06+rVV10": -10.2, "rev-vdW-DF2": -9.5, "RPBE": -11.7, "spread_in_decades": 4.0}}, "landing_from_above": {"height_A": 1.75, "nearest_neighbours_A": {"C": [2.4, 2.67, 2.67, 2.75]}, "guest_hirshfeld_moment_muB": 0.0, "guest_bader_charge_e": 1.5, "largest_move_of_a_sheet_atom_A": 0.15, "cell_moment_muB": {"r²SCAN+rVV10": 0.0, "HSE06+rVV10": 0.0, "rev-vdW-DF2": 0.0, "RPBE": 0.0}, "work_function_of_the_upper_face_eV": 3.06}, "top_of_the_path": {"height_A": -0.21, "nearest_neighbours_A": {"C": [2.21, 2.34, 2.34, 2.55, 2.56, 2.61, 2.89, 2.89]}, "guest_hirshfeld_moment_muB": 0.1, "guest_bader_charge_e": 1.43, "sheet_bonds_opened": ["C–C from 1.81 to 2.67 Å", "C–C from 1.84 to 2.67 Å"], "largest_move_of_a_sheet_atom_A": 1.09, "cell_moment_muB": {"r²SCAN+rVV10": 2.0, "HSE06+rVV10": 2.0, "rev-vdW-DF2": 1.99, "RPBE": 2.0}, "work_function_of_the_upper_face_eV": 4.29, "energy_of_bending_the_sheet_alone_eV": 2.8}, "path": {"about": "From above to below, in r²SCAN+rVV10, without the finer mesh. Energies count from the landing from above, and the images' include the smearing's entropy.", "steps": [{"minimum_eV": 0.0, "height_A": 1.75, "nearest_neighbours_A": {"C": [2.4, 2.67, 2.67, 2.75]}}, {"hop": "climbed", "top_eV": 2.77, "images_height_A": [1.75, 1.63, 1.41, 0.92, -0.21, -1.38, -1.74, -1.75], "images_eV": [0.0, 0.15, 0.77, 1.74, 2.85, 1.32, 0.33, 0.0], "images_cell_moment_muB": [0.0, 0.0, 0.0, 0.0, 0.0, 2.0, 0.0, 0.0]}, {"minimum_eV": 0.0, "height_A": -1.75, "nearest_neighbours_A": {"C": [2.4, 2.67, 2.67, 2.75]}}], "crosses_this_far_from_the_axis_A": 0.2}, "structures": {"about": "Cartesian positions in Å, from r²SCAN+rVV10, of the guest and of 24 of the sheet's atoms about its way.", "cell": [[14.728, 0.0, 0.0], [-7.364, 12.755, 0.0], [0.0, 0.0, 14.0]], "empty": ["C -1.23 2.19 0.00", "C 0.00 1.60 0.00", "C -1.24 3.63 0.00", "C 2.44 -4.03 0.00", "C 1.39 -1.63 0.00", "C 2.46 -2.60 0.00", "C 2.37 -0.11 0.00", "C 3.69 -0.62 0.00", "C 1.23 2.19 0.00", "C 2.40 1.37 0.00", "C 0.00 4.33 0.00", "C 1.24 3.63 0.00", "C 3.74 -2.02 0.00", "C 3.64 2.16 0.00", "C -3.69 -0.61 0.00", "C -2.44 -4.03 0.00", "C -3.74 -2.02 0.00", "C -2.46 -2.60 0.00", "C -2.38 -0.10 0.00", "C -3.65 2.17 0.00", "C -2.40 1.37 0.00", "C 0.00 -3.87 0.00", "C -1.38 -1.64 0.00", "C 0.00 -2.23 0.00"], "landing_from_above": ["Sr 0.00 -0.23 1.76", "C -1.20 2.21 0.03", "C 0.00 1.51 0.11", "C -1.23 3.64 -0.02", "C 2.45 -4.04 -0.01", "C 1.38 -1.67 -0.01", "C 2.47 -2.61 0.01", "C 2.38 -0.08 0.01", "C 3.69 -0.61 0.03", "C 1.20 2.21 0.03", "C 2.39 1.40 0.01", "C 0.00 4.35 -0.02", "C 1.23 3.64 -0.02", "C 3.74 -2.01 0.02", "C 3.64 2.18 0.00", "C -3.69 -0.62 0.03", "C -2.45 -4.04 -0.01", "C -3.74 -2.01 0.02", "C -2.48 -2.61 0.01", "C -2.38 -0.08 0.02", "C -3.64 2.18 0.01", "C -2.39 1.40 0.02", "C 0.00 -3.89 -0.04", "C -1.39 -1.67 -0.01", "C 0.00 -2.29 -0.06"], "top_of_the_path": ["Sr 0.00 -0.24 -0.38", "C -1.22 2.37 -0.65", "C 0.00 1.86 -1.06", "C -1.24 3.74 -0.30", "C 2.46 -4.15 0.29", "C 1.25 -2.10 0.31", "C 2.46 -2.72 0.24", "C 2.52 0.17 -0.30", "C 3.67 -0.57 -0.09", "C 1.22 2.37 -0.64", "C 2.45 1.56 -0.44", "C 0.00 4.43 -0.22", "C 1.24 3.74 -0.30", "C 3.68 -1.99 0.10", "C 3.68 2.27 -0.24", "C -3.67 -0.57 -0.10", "C -2.46 -4.15 0.28", "C -3.68 -1.99 0.09", "C -2.46 -2.72 0.24", "C -2.52 0.17 -0.30", "C -3.68 2.27 -0.24", "C -2.45 1.56 -0.45", "C 0.00 -4.17 0.38", "C -1.25 -2.10 0.30", "C 0.00 -2.74 0.37"]}, "notes_on_the_results": {"doubts": ["At the top an electronic state lies 0.08 eV under the one that the band followed. Its energy is given, though the structure isn't that state's own saddle."]}, "run_times": ["relaxation with r²SCAN+rVV10 in our DFT code (2 atoms): 4 s on 8 vCPUs (AMD EPYC).", "starting structures, relaxed by the learned potential PET-MAD-S 1.6 (69 atoms): 50 s on 4 vCPUs (AMD EPYC).", "r²SCAN+rVV10 relaxations in our DFT code, with searches for lower electronic states, 21 runs (69 to 70 atoms): 84 to 335 s each on 16 vCPUs (AMD EPYC, Intel Xeon).", "a search for resting places and paths, by the learned potential PET-MAD-S 1.6 (70 atoms): 400 s on 8 vCPUs (AMD EPYC).", "r²SCAN+rVV10 climbing elastic band in our DFT code, with a search for lower electronic states at its top, 2 runs (70 atoms): 716 to 2,541 s each on 16 vCPUs (Intel Xeon).", "single points in our DFT code, with searches for lower electronic states, by r²SCAN+rVV10, rev-vdW-DF2, RPBE, 4 runs (1 to 70 atoms): 44 to 450 s each on 16 vCPUs (AMD EPYC).", "HSE06+rVV10 single point in our DFT code, started from r²SCAN+rVV10's, with searches for lower electronic states, 2 runs (70 atoms): 24 to 32 s each on one H100.", "single points in our DFT code, with searches for lower electronic states, by r²SCAN+rVV10 (69 atoms): 188 s on 16 vCPUs (AMD EPYC).", "HSE06+rVV10 single point in our DFT code, started from r²SCAN+rVV10's, with searches for lower electronic states, 2 runs (1 to 69 atoms): 22 to 24 s each on one H200.", "r²SCAN+rVV10 relaxation of the solid metal in our DFT code (1 atoms): 102 s on 8 vCPUs (AMD EPYC)."]}